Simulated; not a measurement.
{"formula": "Cu2ZnIn2S5", "space_group": "Cm", "property": "second-order optical susceptibility", "method": {"name": "r²SCAN perturbation theory to third order, for the electrons at low frequency with the ions held", "program": "The DFT code, with our own scripts for the figures over directions", "known_error": "The error of these figures isn't known, since our tests against measurement counted no such run."}, "notes": ["The response has local fields but no excitons, and keeps r²SCAN's own gap, which is about 0.3 eV on its k-mesh, though a mesh can miss the band edges.", "Copper's filled 3d levels lie too high in r²SCAN, which often makes the gap far too narrow, so the electrons' response may be several times too large.", "The remaining notes are on the crystal's structure and ground state.", "r²SCAN puts Cu's and Ag's filled d levels too high, so such a compound's gap is typically 0.6 to 1.1 eV too narrow, and can close."], "caution": "Some of these results are doubtful; see the notes after them.", "values": {"powder_d_pm_per_V": null, "largest_d_with_pump_and_harmonic_polarised_alike_pm_per_V": null}, "structure": {"cell": {"a": 20.263, "b": 3.91, "c": 5.477, "beta": 105.68}, "sites": [["Cu", "2a", 0, 0, 0], ["Cu", "2a", 0.1998, 0, 0.2017], ["Zn", "2a", 0.4062, 0, 0.4154], ["In", "2a", 0.5965, 0, 0.6031], ["In", "2a", 0.8025, 0, 0.8183], ["S", "2a", 0.1005, 0, 0.3269], ["S", "2a", 0.3004, 0, 0.5311], ["S", "2a", 0.4963, 0, 0.7749], ["S", "2a", 0.7001, 0, 0.98], ["S", "2a", 0.9073, 0, 0.1755]], "relaxed_in": "r²SCAN", "starting_structure": "a calculated one from the Materials Project"}, "ground_state": {"method": "r²SCAN", "program": "dft", "energy_above_hull_meV_per_atom": 12, "magnetic_order": "none"}, "notes_on_the_results": {"notes": ["This run failed a check, so its figures are only in these notes, as calculated, and aren't given as values. In r²SCAN the least direct gap is only 0.32 eV, under our limit of 0.7 eV, below which a response of third order depends strongly on the gap, and may not be converged.", "d = χ⁽²⁾/2 in pm/V, with x along a, y along b and z normal to both: d₁₁ = +24.8, d₃₁ = +8.90, d₁₂ = −8.88, d₃₂ = +7.89, d₁₃ = +4.52, d₃₃ = +1.59, and symmetry gives the rest.", "Kurtz and Perry's root mean square over orientations, as for a powder, is 14.4 pm/V. With the pump and its harmonic polarised alike, d reaches 30.2 pm/V, at θ = 69° from z and φ = 0° from x.", "The electrons' refractive index at low frequency is 2.829 for light polarised along b; 2.835 at θ = 67° from z and φ = 0° from x; 2.886 at θ = 23° from z and φ = 180° from x (x lies along a, and z is normal to a and b). Miller's ratio, the powder's d over the cube of the mean susceptibility of 7.12, is 0.040 pm/V. The run bounds its own numerical error at 0.19 pm/V in an entry of d."]}, "run_times": {"this_property": ["r²SCAN DFPT Raman tensors and χ⁽²⁾ with their ground state (10 atoms, 60 k-points, 384-point k-mesh for the density and further k-points of its own for the field's response): 10 min on 16 vCPUs (AMD EPYC)."]}}